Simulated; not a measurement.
{"formula": "CsCr(CO3)2", "space_group": "R-3", "property": "refractive index and optical absorption", "method": {"name": "r²SCAN+U by independent particles, moved to HSE06's gap, without excitons, local fields, phonons or spin–orbit coupling", "program": "dft", "known_error": "We have no test on magnets, and in our tests on 54 other crystals with direct gaps over 1.2 eV, it missed the refractive index measured below the gap by 3% on average."}, "notes": ["In a magnet one shift for all transitions is crude, and those within an ion's own shell, which colour many such crystals, are missing.", "The onsets share the error of HSE06's gap. In our tests on 44 magnetic insulators of 3d metals, HSE06 missed the measured gap, mostly an edge of absorption, by 0.7 eV on average, and was usually too wide.", "Coordinates of k are in the reciprocal axes of the conventional cell.", "The remaining notes are on the crystal's structure and ground state.", "In our tests on oxides, the gap in r²SCAN with a U missed measured ones by 0.5 eV on average, and was about as often too wide as too narrow.", "r²SCAN+U can choose the wrong magnetic order, or give one to a crystal that really has none."], "caution": "The crystal's structure or ground state is in some doubt; see the notes after the results.", "values": {"refractive_index_at_long_wavelengths": 1.71, "electronic_permittivity": 2.94, "refractive_index_at_589_nm": 1.74, "refractive_index_at_589_nm_by_polarisation": {"across c": 1.81, "along c": 1.6}, "birefringence_at_long_wavelengths": 0.194, "birefringence_at_589_nm": 0.211, "abbe_number": 36, "onset_of_direct_absorption_at_1_per_μm_eV": 4.76, "onset_above_band_gap_eV": 0.09, "onset_of_direct_absorption_at_10_per_μm_eV": 4.82, "direct_absorption_at_589_nm_per_μm": 0, "efficiency_of_an_ideal_solar_cell_0.5_μm_thick_by_direct_absorption_percent": 0.0}, "structure": {"cell": {"a": 4.803, "c": 20.67}, "sites": [["Cs", "3a", 0, 0, 0], ["Cr", "3b", 0, 0, 0.5], ["C", "6c", 0, 0, 0.2193], ["O", "18f", 0.0442, 0.4286, 0.8882]], "relaxed_in": "r²SCAN+U (U = 1 eV on Cr)", "starting_structure": "a calculated one, made by putting other elements into a structure from the Materials Project or the Crystallography Open Database and relaxing it with the learned potential PET-OMat"}, "ground_state": {"method": "r²SCAN+U", "program": "dft", "energy_above_hull_meV_per_atom": 0, "magnetic_order": "ferromagnetic", "kind_of_order_is_decided_in_this_method": false}, "notes_on_the_results": {"notes": ["Every transition is moved up by 1.48 eV, which makes the least direct gap 4.75 eV, as in HSE06. The band gap in HSE06 is 4.66 eV, and without phonons nothing is absorbed between the two.", "The transition across r²SCAN+U's least direct gap, at the zone-boundary point k = (0.5, 0, 0.5), is forbidden or nearly so: its Kane energy 2|p|²/m is under 0.01 eV. The first transition at that point whose mean Kane energy is 1 eV or more lies 1.75 eV higher. But absorption is strong just above that gap, so the transition across the least direct gap doesn't describe the edge.", "The polarisations' onsets lie close together: their spread, from where one reaches 1 per μm to where all do, is 0.03 eV.", "Up to 12 eV, the mean ε₂, smoothed by 0.1 eV, has peaks of 1.2 at 5.2 eV and 2.9 at 7.9 eV.", "The remaining notes are on the crystal's structure and ground state.", "The magnetic order is undecided, since the lowest states are too close to rank with confidence."]}, "run_times": {"this_property": ["HSE06 single point with band energies (10 atoms, 49 k-points, bands at 4 k-points, spin-polarised): 20 s on 16 vCPUs (AMD EPYC).", "r²SCAN+U single point with independent-particle optics (10 atoms, 338 k-points, 169-point k-mesh for the optics, 71 bands, k·p interpolation between the k-points, spin-polarised): 20 s on 16 vCPUs (AMD EPYC).", "r²SCAN+U single point with independent-particle optics (10 atoms, 338 k-points, 1 k-point for the optics, 22 empty bands, spin-polarised): 18 s on 16 vCPUs (AMD EPYC).", "Together these used 15 vCPU-minutes."]}}